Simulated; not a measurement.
{"material": "amorphous SiO₂/largely crystalline HfO₂ with an oxide layer of 50% Ca and 50% Y", "family": "dipole layers between amorphous silica and largely crystalline hafnia", "design": {"dopant": "Ca", "codopant": "Y", "share": 50}, "added_cations_1e14_per_cm2": {"Ca": 3.63, "Y": 3.63}, "method": "Learned potentials made this structure. NEP89 quenched the two films, and PET-MAD relaxed them, and then, with every mass set to 25 u, melted the middle of the stack at 5000 K, held it at 3200 K for 4.5 ps, cooled it to 1400 K in 9 ps and then to 100 K, and relaxed it. r²SCAN at 500 eV (PAW, Γ point, dipole correction) then relaxed it for up to 12 steps, towards 0.12 eV/Å. Atoms tagged 0 stayed where the potentials put them, and those tagged 2 moved as one body. The undoped stacks' and crystalline oxides' values were calculated beforehand in the DFT code, with the same PAW files. A threshold shift is the vacuum step of a blank, which is the same stack with a layer of HfO₂, less this stack's.", "check_against_measurements": "This method missed its check: for six elements, differences between mean shifts were 0.32 V off, where 0.25 was allowed and predicting no change gives 0.44. That supports a large change's direction, and not its size. The other quantities are unchecked. No measured shift was compared for Ca. Measured with Y alone, in other stacks: −0.14 V for 0.1 nm of its oxide, and −0.22 V for 0.7 nm (Zheng et al., IEEE Transactions on Electron Devices, 2022).", "limits": "There is no silicon channel, gate metal or fixed charge, and the layer was put at the interface by hand. The potentials have no explicit long-range electrostatics. PET-MAD's energies favour large dipoles more than r²SCAN's do, so it probably exaggerates differences between layers. The slab's free faces can set its gap. The melt's height is fixed by an assumed volume for each oxide, which the added thickness mostly repeats.", "note": "This is one small glass. Its step scatters from glass to glass by 0.6 to 1.2 V, depending on the layer, so only the mean of many is a prediction. A state's shares are as the DFT code divides it among the atoms, and another division would give other shares.", "zero_of_the_shifts": "The blank only adds HfO₂ to HfO₂, which should shift nothing, yet its vacuum step lies 0.26 ± 0.05 V from that of the stack with no layer, for an unknown cause. So the zero of these shifts is unsure by about that much, and those from the blank were mostly more negative than the measured ones.", "threshold_shift_of_all_cells_V": {"mean": -0.735, "standard_error": 0.08, "cells": 128, "mean_from_the_stack_with_no_layer": -0.47}, "r2SCAN": {"vacuum_step_hafnia_less_silica_eV": -0.024, "slab_gap_eV": 3.866, "highest_filled_state_shares": {"O": 0.94, "Si": 0.0, "Hf": 0.04, "Ca": 0.0, "Y": 0.02}, "lowest_empty_state_shares": {"O": 0.64, "Si": 0.1, "Hf": 0.03, "Ca": 0.09, "Y": 0.14}, "threshold_shift_V": -0.926, "largest_force_left_eV_per_angstrom": 0.074, "dopants": {"Ca": {"effective_coordination_number": 3.95, "oxygen_bond_angstrom": 2.332, "share_of_its_oxygens_on_Si": 0.43, "share_of_its_oxygens_on_Hf": 0.57}, "Y": {"effective_coordination_number": 5.05, "oxygen_bond_angstrom": 2.237, "share_of_its_oxygens_on_Si": 0.17, "share_of_its_oxygens_on_Hf": 0.78}}, "Si_O_Si_bridges": 45, "oxygens_on_one_Si": 6, "O_O_bonds": 0}, "structure_from_the_learned_potentials": {"cell_angstrom": [10.5, 10.5, 29.0], "elements": "O O O O Si O O Si O O O Si O O Si O O Si O O O O O O O O O O Si O Si O Si O O Si O Si O O O O Si O Si O O Si O O Si Si Si O O Si O O O O O Si Si O Si Si O Si Si Si O O O O O O O O O O Hf Hf Hf Hf Hf O Hf O O Hf Hf O O O O O O O O Hf O O O Hf Hf O Hf O O Hf Hf O Hf O O Hf O O O O O O Hf O O Hf Hf Hf O O Hf Hf Hf O Hf O O O O O O O O O Ca Y Ca Y O O Y O Ca O O O O O O O Ca Y", "tags": "010000101011000010001100101101100111011101101010101010001111111000110110212121212221211122121222221122121221111222212111122112112111222211111221111111111111111111", "positions_angstrom": [[1.927, 1.31, 7.79], [8.943, 5.091, 11.633], [3.949, 4.829, 6.018], [0.362, 1.265, 5.669], [1.901, 1.433, 6.157], [4.692, 8.739, 5.534], [6.771, 6.22, 12.414], [2.369, 4.428, 6.148], [1.284, 1.216, 12.239], [0.579, 6.617, 7.592], [0.757, 6.338, 12.03], [5.245, 5.693, 12.786], [9.398, 4.539, 7.369], [5.057, 4.369, 8.219], [8.849, 8.543, 6.214], [2.846, 0.21, 5.642], [9.916, 5.527, 14.082], [0.757, 1.27, 8.906], [10.086, 7.746, 5.493], [2.122, 8.178, 6.013], [9.363, 0.358, 11.832], [7.88, 6.771, 9.886], [7.41, 8.107, 5.581], [7.438, 3.297, 8.595], [5.146, 2.56, 9.83], [5.612, 6.641, 6.828], [4.81, 7.963, 9.73], [2.33, 7.317, 10.244], [5.364, 5.053, 6.788], [0.477, 3.707, 12.363], [4.173, 2.685, 12.823], [6.166, 9.104, 7.652], [8.04, 3.655, 7.118], [2.952, 3.114, 11.821], [0.385, 5.34, 9.699], [8.78, 8.037, 9.395], [9.86, 1.13, 8.101], [0.45, 10.478, 11.593], [4.934, 1.373, 12.078], [0.96, 2.528, 9.963], [2.357, 2.89, 5.595], [8.101, 9.35, 10.04], [7.579, 5.724, 11.092], [6.804, 4.389, 6.307], [1.414, 2.69, 11.543], [1.598, 4.3, 7.604], [3.739, 8.67, 12.157], [5.981, 8.136, 6.345], [7.149, 1.144, 10.775], [1.528, 5.65, 5.394], [5.557, 1.232, 10.585], [9.491, 1.085, 6.514], [6.06, 3.749, 9.294], [8.904, 10.156, 6.062], [3.611, 9.394, 7.84], [0.962, 7.053, 6.075], [5.084, 4.047, 12.968], [10.246, 7.858, 10.059], [7.249, 9.666, 12.625], [0.789, 10.494, 9.983], [6.518, 4.666, 10.51], [7.914, 10.334, 11.308], [3.792, 7.591, 10.958], [8.875, 8.168, 7.788], [4.966, 9.235, 8.731], [0.256, 5.11, 8.107], [4.232, 6.154, 11.602], [10.257, 5.142, 12.593], [3.306, 9.262, 6.241], [0.846, 6.737, 10.452], [5.06, 10.49, 9.728], [8.444, 2.309, 6.294], [2.473, 6.602, 23.544], [2.465, 0.501, 19.978], [2.469, 1.353, 23.547], [3.901, 3.019, 19.054], [5.971, 9.042, 23.603], [6.029, 9.964, 15.664], [4.218, 1.392, 21.593], [4.093, 5.435, 18.057], [9.472, 5.231, 22.073], [4.222, 2.646, 23.177], [0.722, 7.894, 23.175], [9.538, 3.976, 18.342], [7.72, 7.895, 23.174], [7.631, 4.948, 18.305], [0.687, 6.869, 19.386], [9.474, 0.007, 19.847], [7.72, 1.395, 21.592], [0.722, 2.644, 23.176], [0.594, 1.173, 19.461], [2.472, 9.043, 23.606], [0.77, 5.411, 17.942], [0.723, 4.116, 21.787], [0.717, 1.394, 21.591], [2.472, 3.794, 23.604], [9.47, 6.599, 23.545], [7.719, 6.645, 21.59], [9.482, 7.797, 15.451], [2.494, 9.102, 17.326], [5.97, 6.602, 23.545], [9.472, 3.79, 23.598], [2.0, 6.378, 15.114], [2.474, 10.481, 22.078], [0.213, 6.218, 15.922], [5.971, 1.353, 23.547], [5.971, 5.231, 22.074], [0.924, 2.79, 18.322], [9.555, 5.426, 19.924], [7.636, 6.736, 19.34], [4.376, 1.122, 19.447], [7.721, 9.368, 21.787], [5.971, 10.482, 22.077], [9.472, 9.039, 23.598], [5.972, 3.793, 23.602], [7.864, 1.28, 19.407], [4.219, 6.643, 21.588], [9.031, 0.128, 15.45], [4.137, 10.38, 17.874], [5.848, 5.434, 19.956], [5.877, 7.969, 19.388], [4.221, 4.116, 21.788], [4.221, 7.893, 23.175], [9.373, 7.821, 19.146], [6.159, 2.156, 18.457], [7.722, 2.646, 23.176], [5.881, 8.988, 17.436], [5.74, 4.112, 18.289], [4.221, 9.366, 21.788], [2.401, 5.481, 19.972], [2.407, 4.131, 18.319], [4.152, 6.899, 19.477], [9.473, 10.481, 22.075], [0.725, 9.367, 21.788], [2.472, 5.231, 22.075], [7.721, 4.118, 21.786], [6.056, 0.231, 20.051], [8.598, 2.259, 17.617], [9.415, 2.573, 19.895], [4.187, 7.812, 17.177], [2.594, 9.663, 15.418], [9.472, 1.349, 23.548], [0.72, 6.642, 21.59], [2.467, 8.027, 19.334], [4.932, 10.038, 13.661], [9.108, 9.272, 13.881], [2.376, 1.568, 15.758], [7.35, 1.215, 16.225], [2.74, 3.774, 16.406], [9.418, 4.748, 16.437], [3.916, 5.594, 15.853], [4.994, 6.422, 14.188], [7.538, 5.761, 15.819], [5.834, 4.367, 16.332], [7.539, 10.302, 17.88], [0.838, 7.815, 17.33], [7.312, 7.525, 17.327], [3.855, 1.952, 14.204], [0.547, 9.226, 12.605], [0.946, 10.497, 17.753], [2.164, 8.096, 13.695], [9.51, 9.206, 17.339]]}, "structure_after_r2SCAN": {"cell_angstrom": [10.5, 10.5, 29.0], "elements": "O O O O Si O O Si O O O Si O O Si O O Si O O O O O O O O O O Si O Si O Si O O Si O Si O O O O Si O Si O O Si O O Si Si Si O O Si O O O O O Si Si O Si Si O Si Si Si O O O O O O O O O O Hf Hf Hf Hf Hf O Hf O O Hf Hf O O O O O O O O Hf O O O Hf Hf O Hf O O Hf Hf O Hf O O Hf O O O O O O Hf O O Hf Hf Hf O O Hf Hf Hf O Hf O O O O O O O O O Ca Y Ca Y O O Y O Ca O O O O O O O Ca Y", "tags": "010000101011000010001100101101100111011101101010101010001111111000110110212121212221211122121222221122121221111222212111122112112111222211111221111111111111111111", "positions_angstrom": [[1.927, 1.31, 7.79], [8.884, 5.099, 11.483], [3.949, 4.829, 6.018], [0.362, 1.265, 5.669], [1.901, 1.433, 6.157], [4.692, 8.739, 5.534], [6.686, 6.176, 12.39], [2.369, 4.428, 6.148], [1.204, 1.211, 12.232], [0.579, 6.617, 7.592], [0.698, 6.311, 12.002], [5.135, 5.669, 12.716], [9.398, 4.539, 7.369], [5.057, 4.369, 8.219], [8.849, 8.543, 6.214], [2.846, 0.21, 5.642], [9.666, 5.501, 13.945], [0.757, 1.27, 8.906], [10.086, 7.746, 5.493], [2.122, 8.178, 6.013], [9.308, 0.382, 11.745], [7.744, 6.81, 9.863], [7.41, 8.107, 5.581], [7.438, 3.297, 8.595], [5.092, 2.516, 9.746], [5.612, 6.641, 6.828], [4.771, 7.928, 9.674], [2.258, 7.296, 10.161], [5.364, 5.053, 6.788], [0.371, 3.686, 12.32], [4.065, 2.663, 12.8], [6.166, 9.104, 7.652], [8.04, 3.655, 7.118], [2.866, 3.117, 11.785], [0.361, 5.321, 9.688], [8.702, 8.043, 9.386], [9.86, 1.13, 8.101], [0.386, 10.468, 11.566], [4.866, 1.39, 12.044], [0.914, 2.533, 9.942], [2.357, 2.89, 5.595], [8.05, 9.396, 9.96], [7.485, 5.72, 11.046], [6.804, 4.389, 6.307], [1.334, 2.679, 11.528], [1.598, 4.3, 7.604], [3.628, 8.621, 12.066], [5.981, 8.136, 6.345], [7.108, 1.201, 10.745], [1.528, 5.65, 5.394], [5.515, 1.236, 10.571], [9.491, 1.085, 6.514], [6.038, 3.707, 9.278], [8.904, 10.156, 6.062], [3.611, 9.394, 7.84], [0.962, 7.053, 6.075], [4.981, 4.025, 12.938], [10.15, 7.824, 10.071], [7.152, 9.661, 12.507], [0.795, 10.489, 9.967], [6.449, 4.622, 10.504], [7.857, 10.365, 11.241], [3.723, 7.553, 10.874], [8.875, 8.168, 7.788], [4.966, 9.235, 8.731], [0.256, 5.11, 8.107], [4.17, 6.105, 11.486], [10.15, 5.124, 12.505], [3.306, 9.262, 6.241], [0.783, 6.728, 10.43], [5.052, 10.451, 9.76], [8.444, 2.309, 6.294], [2.198, 6.434, 23.333], [2.196, 0.34, 19.761], [2.194, 1.185, 23.336], [3.633, 2.856, 18.802], [5.696, 8.874, 23.392], [5.8, 9.823, 15.497], [3.943, 1.224, 21.382], [3.83, 5.282, 17.852], [9.197, 5.063, 21.862], [3.946, 2.478, 22.966], [0.448, 7.726, 22.963], [9.276, 3.819, 18.146], [7.445, 7.727, 22.963], [7.364, 4.775, 18.1], [0.431, 6.723, 19.213], [9.215, -0.149, 19.601], [7.446, 1.227, 21.381], [0.447, 2.476, 22.964], [0.328, 1.036, 19.257], [2.197, 8.875, 23.395], [0.518, 5.284, 17.757], [0.448, 3.948, 21.575], [0.442, 1.226, 21.38], [2.197, 3.626, 23.393], [9.195, 6.431, 23.334], [7.444, 6.477, 21.379], [9.238, 7.691, 15.34], [2.254, 8.98, 17.161], [5.695, 6.433, 23.333], [9.197, 3.622, 23.387], [1.754, 6.268, 14.945], [2.199, 10.313, 21.867], [-0.016, 6.116, 15.798], [5.696, 1.184, 23.336], [5.696, 5.063, 21.862], [0.666, 2.656, 18.13], [9.288, 5.263, 19.717], [7.37, 6.56, 19.14], [4.106, 0.974, 19.251], [7.446, 9.2, 21.576], [5.696, 10.313, 21.866], [9.197, 8.871, 23.387], [5.697, 3.625, 23.39], [7.591, 1.124, 19.207], [3.944, 6.474, 21.376], [8.82, 0.004, 15.311], [3.901, 10.202, 17.704], [5.574, 5.261, 19.742], [5.612, 7.808, 19.204], [3.946, 3.948, 21.576], [3.946, 7.725, 22.964], [9.107, 7.652, 18.962], [5.899, 1.995, 18.222], [7.447, 2.478, 22.964], [5.629, 8.829, 17.269], [5.469, 3.953, 18.07], [3.946, 9.198, 21.577], [2.139, 5.321, 19.766], [2.144, 3.998, 18.109], [3.891, 6.739, 19.288], [9.198, 10.313, 21.864], [0.45, 9.199, 21.577], [2.197, 5.063, 21.863], [7.446, 3.949, 21.574], [5.789, 0.08, 19.834], [8.359, 2.096, 17.415], [9.137, 2.422, 19.7], [3.923, 7.662, 16.974], [2.378, 9.569, 15.253], [9.197, 1.181, 23.336], [0.445, 6.474, 21.379], [2.217, 7.876, 19.153], [4.69, 10.006, 13.591], [8.95, 9.15, 13.787], [2.046, 1.474, 15.583], [7.1, 1.075, 16.041], [2.435, 3.675, 16.184], [9.178, 4.626, 16.251], [3.671, 5.478, 15.674], [4.812, 6.421, 14.084], [7.302, 5.646, 15.637], [5.571, 4.235, 16.126], [7.271, 10.144, 17.693], [0.596, 7.698, 17.173], [7.043, 7.362, 17.15], [3.698, 1.892, 14.14], [0.443, 9.191, 12.536], [0.702, 10.387, 17.536], [2.031, 7.994, 13.592], [9.261, 9.096, 17.223]]}, "run_times": ["melt and quench of 2 cells with the learned potential PET-MAD, 64 runs (162 atoms): 2,284 to 5,014 s each on 4 vCPUs (AMD EPYC, Intel Xeon).", "r²SCAN relaxation, 128 runs (162 atoms): 101 to 951 s each on 16 vCPUs (AMD EPYC, Intel Xeon).", "HSE06 single point, 4 runs (162 atoms): 421 to 576 s each on 16 vCPUs (AMD EPYC)."]}